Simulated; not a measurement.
{"formula": "ZrVGe", "space_group": "I4/mmm", "property": "shifts of the vibrations at Γ with pressure", "method": {"name": "harmonic modes at Γ, from force constants by displacements in r²SCAN, in cells with 2% less and more volume, with the shape and atoms relaxed, in the same magnetic order", "program": "The DFT code, with our own scripts for the modes and their slopes", "known_error": "In our only test on a metal, Sb, the slope was nearly twice the measured one, while in 14 insulators without moments, half of 62 measured slopes, all under 10 cm⁻¹ per GPa, were met within 0.4."}, "notes": ["A Grüneisen parameter is −d ln ν/d ln V, and a slope is that times the frequency over the bulk modulus, both at zero pressure and 0 K.", "In our tests, two codes' Grüneisen parameters differed by up to 0.15 for lines above 170 cm⁻¹, and mostly by up to 0.4 for those from 90 to 150, and none under 90 was compared. For a line near 90 cm⁻¹ that pressure softens fast, they were −5.9 and −4.4.", "In our tests on 20 non-magnetic metals in r²SCAN, 1.5 times the k-points along each axis changed the highest line's Grüneisen parameter by 3% or less in 18, and by 10 and 14% in the other two.", "The k-points can move a metal's low modes far: in our tests a denser mesh raised one by half in one metal, and made a large imaginary one real in another."], "caution": "Some of these results are doubtful; see the notes after them.", "structure": {"cell": {"a": 3.759, "c": 14.547}, "sites": [["Zr", "4e", 0, 0, 0.1763], ["V", "4c", 0, 0.5, 0], ["Ge", "4e", 0, 0, 0.3721]], "relaxed_in": "r²SCAN", "starting_structure": "a calculated one from the Materials Project"}, "values": {"highest_mode_slope_cm-1_per_GPa": 3.7, "highest_mode_gruneisen_parameter": 1.69, "least_gruneisen_parameter_of_modes_from_50_cm-1": 1.0, "modes": [{"frequency_cm-1": 127, "symmetry": "Eg", "allowed_in": "Raman", "gruneisen_parameter": 1.0, "slope_cm-1_per_GPa": 1.0, "kinetic_energy_and_motion": "Zr 52%, Ge 48%"}, {"frequency_cm-1": 171, "symmetry": "A1g", "allowed_in": "Raman", "gruneisen_parameter": 1.46, "slope_cm-1_per_GPa": 1.9, "kinetic_energy_and_motion": "Zr 83%, Ge 17%"}, {"frequency_cm-1": 174, "symmetry": "Eu", "allowed_in": "infrared", "gruneisen_parameter": 1.29, "slope_cm-1_per_GPa": 1.7, "kinetic_energy_and_motion": "V 78%, Zr 17%"}, {"frequency_cm-1": 205, "symmetry": "A2u", "allowed_in": "infrared", "gruneisen_parameter": 1.46, "slope_cm-1_per_GPa": 2.3, "kinetic_energy_and_motion": "Zr 57%, Ge 31%; stretches Zr–Ge"}, {"frequency_cm-1": 212, "symmetry": "A1g", "allowed_in": "Raman", "gruneisen_parameter": 1.64, "slope_cm-1_per_GPa": 2.6, "kinetic_energy_and_motion": "Ge 83%, Zr 17%; stretches Zr–Ge and V–Ge"}, {"frequency_cm-1": 235, "symmetry": "Eu", "allowed_in": "infrared", "gruneisen_parameter": 1.63, "slope_cm-1_per_GPa": 2.9, "kinetic_energy_and_motion": "Ge 35%, Zr 34%, V 31%; stretches Zr–Ge"}, {"frequency_cm-1": 250, "symmetry": "Eg", "allowed_in": "Raman", "gruneisen_parameter": 1.74, "slope_cm-1_per_GPa": 3.3, "kinetic_energy_and_motion": "Ge 52%, Zr 48%; stretches Zr–Ge"}, {"frequency_cm-1": 262, "symmetry": "B2u", "allowed_in": "neither Raman nor infrared", "gruneisen_parameter": 1.4, "slope_cm-1_per_GPa": 2.8, "kinetic_energy_and_motion": "V 100%; stretches V–Ge"}, {"frequency_cm-1": 278, "symmetry": "A2u", "allowed_in": "infrared", "gruneisen_parameter": 1.71, "slope_cm-1_per_GPa": 3.6, "kinetic_energy_and_motion": "V 64%, Ge 35%; stretches V–Ge"}, {"frequency_cm-1": 287, "symmetry": "Eu", "allowed_in": "infrared", "gruneisen_parameter": 1.69, "slope_cm-1_per_GPa": 3.7, "kinetic_energy_and_motion": "V 68%, Ge 26%; stretches V–Ge"}], "bulk_modulus_GPa": 132, "percent_change_of_axes_for_1_percent_of_volume": {"a": 0.37, "c": 0.26}}, "ground_state": {"method": "r²SCAN", "program": "dft", "energy_above_hull_meV_per_atom": 0, "magnetic_order": "antiferromagnetic"}, "notes_on_the_results": {"notes": ["If it's really a metal, free electrons largely hide the infrared lines.", "A separate calculation of its harmonic spectrum, by frozen waves, found no imaginary mode at its own wavevectors.", "The remaining notes are on the crystal's structure and ground state.", "Only some starts reach its moments, and DFT often gives such a metal moments that the real one lacks, so this one's may not be real."]}, "run_times": {"this_property": ["r²SCAN relaxation in a fixed cell, 5 runs (12 atoms, 484 k-points, spin-polarised): from 16 s (2 steps) to 49 s (4 steps) on 16 vCPUs, summing to 2.6 min.", "r²SCAN finite-difference Γ-point phonons with their ground state, 3 runs (12 atoms, 484 k-points, spin-polarised): 7.2 to 11 min each on 16 vCPUs, summing to 26 min.", "Together these used 7.5 vCPU-hours."]}}